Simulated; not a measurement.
{"formula": "NiFe3Sn2(PO4)6", "space_group": "R3", "property": "effective masses", "method": {"name": "r²SCAN+U without spin–orbit coupling or phonons, as the bare bands' conductivity masses, averaged over each edge's carriers at 300 K", "program": "The DFT code and BoltzTraP2 26.3.1"}, "notes": ["A carrier's mass is the harmonic mean over directions.", "The distance to the next band is the least at one k-point, among the states within 0.1 eV of the edge.", "A density-of-states mass is that of one band with both spins which would hold as many carriers.", "The moments are held in their order, which a real crystal may have lost at 300 K. Another order, even of nearly the same energy, can halve or double a heavy mass.", "Values are capped at 50 mₑ. A heavier mass is only rough, and the interpolation's noise can make it far too light.", "These masses can depend strongly on the U, and with the same U two codes differed by a quarter in one of our tests. Real carriers in such a crystal may hop as small polarons, which are left out.", "Coordinates of k are in the reciprocal axes of the conventional cell.", "The remaining notes are on the crystal's structure and ground state.", "In our tests on oxides, the gap in r²SCAN with a U missed measured ones by 0.5 eV on average, and was about as often too wide as too narrow.", "r²SCAN+U can choose the wrong magnetic order, or give one to a crystal that really has none."], "caution": "Some of these results are doubtful; see the notes after them.", "structure": {"cell": {"a": 8.666, "c": 20.202}, "sites": [["Ni", "3a", 0, 0, -0.0004], ["Fe", "3a", 0, 0, 0.2016], ["Fe", "3a", 0, 0, 0.5067], ["Fe", "3a", 0, 0, 0.7009], ["Sn", "3a", 0, 0, 0.3541], ["Sn", "3a", 0, 0, 0.8517], ["P", "9b", 0.0002, 0.3029, 0.605], ["P", "9b", 0.0346, 0.6643, 0.7687], ["O", "9b", 0.0189, 0.8111, 0.1636], ["O", "9b", 0.0075, 0.2204, 0.6688], ["O", "9b", 0.0005, 0.1688, 0.2793], ["O", "9b", 0.0087, 0.828, 0.7824], ["O", "9b", 0.1262, 0.669, 0.7059], ["O", "9b", 0.1413, 0.4594, 0.2115], ["O", "9b", 0.1662, 0.6706, 0.0948], ["O", "9b", 0.1628, 0.4921, 0.5904]], "relaxed_in": "r²SCAN+U (U = 2.4 eV on Ni and 2.5 eV on Fe)", "starting_structure": "a calculated one from the Materials Project"}, "values": {"electron_mass_mₑ": "over 50", "electron_masses_by_direction_mₑ": {"in the ab plane": "over 50", "along c": "over 50"}, "electron_density_of_states_mass_mₑ": 13, "effective_density_of_conduction_states_at_300_K_per_cm3": 1.2e+21, "conduction_bottom_at": "Γ", "distance_to_the_next_conduction_band_of_its_spin_eV": 0.27, "distance_to_the_conduction_bottom_of_the_other_spin_eV": 0.18, "hole_mass_mₑ": "over 50", "hole_masses_by_direction_mₑ": {"in the ab plane": "over 50", "along c": "over 50"}, "hole_density_of_states_mass_mₑ": 17, "effective_density_of_valence_states_at_300_K_per_cm3": 1.8e+21, "valence_top_at": "zone-boundary point k = (0, 0.5, 1)", "distance_to_the_next_valence_band_of_its_spin_eV": 2.0, "distance_to_the_valence_top_of_the_other_spin_eV": 1.64}, "ground_state": {"method": "r²SCAN+U", "program": "dft", "energy_above_hull_meV_per_atom": 86, "magnetic_order": "ferrimagnetic"}, "notes_on_the_results": {"notes": ["Electrons, whose edge lies at Γ: 230 mₑ in the ab plane and 510 along c, with a harmonic mean of 280. Their density-of-states mass, that of one band with both spins which would hold as many carriers as all their valleys do, is 12.9 mₑ. At the edge's own wavevector, the next band of its spin lies 0.31 eV higher. Among the states within 0.1 eV of the edge, that vertical distance falls to about 0.27 eV. The other spin's edge lies about 0.18 eV higher.", "Holes, whose edge lies at the zone-boundary point k = (0, 0.5, 1): 190 mₑ in the ab plane and 270 along c, with a harmonic mean of 210. Their density-of-states mass, that of one band with both spins which would hold as many carriers as all their valleys do, is 17.1 mₑ. At the edge's own wavevector, the next band of its spin lies 2.05 eV lower. Among the states within 0.1 eV of the edge, that vertical distance falls to about 2.00 eV. The other spin's edge lies about 1.64 eV lower.", "The gap of these bands, 0.59 eV, is well under HSE06's, 1.09, but HSE06 can overstate the gaps of such compounds, so either may be the nearer.", "The real crystal may be a metal, without these band edges."], "on_the_method": {"known_error": "We have no test on magnets or on bands as narrow as its electrons' and holes', whose masses depend strongly on the functional and the U, and whose real carriers often hop as small polarons."}}, "run_times": {"this_property": ["r²SCAN+U single point with band energies, 5 runs (36 atoms, 128 k-points, spin-polarised): from 39 s (bands at 1 k-point) to 9.6 min (bands at 320 k-points) on 16 vCPUs (Intel Xeon), summing to 17 min.", "BoltzTraP2, band interpolation and Boltzmann transport (36 atoms, 7 bands, 23 irreducible k-points): 3 s on 4 vCPUs (AMD EPYC).", "Together these used 4.4 vCPU-hours."]}}